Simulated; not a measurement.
{"formula": "Ni3Al", "space_group": "Pm-3m", "property": "sound speeds, the Debye temperature, and rough estimates of the thermal conductivity", "method": {"name": "Christoffel's equation for sound, starting from the crystal as relaxed in AM05", "program": "VASP 6.6.1", "run_in": "AM05", "by_quantity": ["Debye temperature, longitudinal speed of sound, transverse speed of sound: AM05, from the elastic constants"], "in_general": "The elastic constants, from strained cells in the ground state's own method, give the speeds and the Debye temperature. Cahill's model gives the conductivity of a glass, and Slack's formula a rough one for the crystal, with no scattering calculated and the anharmonicity guessed from Poisson's ratio. In our test on 51 measured crystals, with r²SCAN's elastic constants, Slack's was typically off by a factor of 2.6, either way. The ground state's own program gives the stresses. Our own scripts fit the elastic constants to them, and apply the published formulas."}, "values": {"longitudinal_sound_speed_of_a_polycrystal_in_km/s": 6.59, "shear_sound_speed_of_a_polycrystal_in_km/s": 3.55, "Debye_mean_of_the_sound_speeds_in_km/s": 3.89, "highest_sound_speed_in_any_direction_in_km/s": 7.23, "lowest_sound_speed_in_any_direction_in_km/s": 2.59, "acoustic_impedance_of_a_polycrystal_in_MRayl": 51.1, "Debye_temperature_from_the_elastic_constants_in_K": 522, "least_lattice_thermal_conductivity_at_300_K_by_Cahill's_model_in_W/(m_K)": 1.26, "lattice_thermal_conductivity_at_300_K_by_Slack's_formula_in_W/(m_K)": null}, "structure": {"cell": {"a": 3.518}, "sites": [["Ni", "3c", 0, 0.5, 0.5], ["Al", "1a", 0, 0, 0]], "relaxed_in": "AM05", "starting_structure": "a calculated one from the Materials Project"}, "notes_on_the_results": {"notes": ["Sound, from the elastic constants by VASP's AM05: in a polycrystal 6.59 km/s lengthwise and 3.55 in shear, from a bulk modulus of 207 GPa, a shear modulus of 97.6 GPa and a density of 7.74 g/cm³. Its acoustic impedance is 51.1 MRayl.", "The three waves' speeds in km/s are 5.97, 4.38 and 4.38 along a. Over all directions they range from 2.59 to 7.23.", "Debye temperature: 522 K, from a mean speed of 3.89 km/s, which is over the single crystal's directions and weights the slowest waves most.", "Cahill's model gives 1.26 W/(m K) at 300 K for the conductivity that its lattice would have as a glass, which is roughly the least that it could have.", "In AM05 it is a metal, whose electrons carry and scatter heat, so Slack's estimate is left out."]}, "run_times": {"this_calculation": ["The learned potential PET-OMat, finite-difference Hessian to precondition DFT's relaxation, 3 runs (4 atoms): 1 s each on 4 vCPUs (AMD EPYC), summing to 3 s.", "VASP, AM05 relaxation in a fixed cell for the elastic constants, 3 runs (4 atoms, 21×21×21 k-mesh, spin-polarised, 1 step): 81 s to 11 min each on 16 vCPUs, summing to 23 min.", "Together these used 6.1 vCPU-hours."]}}